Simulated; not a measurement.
{"formula": "Na3SbTe3", "space_group": "P2_13", "property": "relaxed structure and formation energy", "method": {"name": "r²SCAN+rVV10", "program": "dft", "known_error": "On compounds with a large volume per atom in our tests, it missed measured formation enthalpies by 0.06 eV per atom and volumes by 1.7% on average. Its competing phases and elements may have used any of our builds. Put on one zero, their energies agreed within 0.13 meV per atom in nine of ten, but about one magnetic run in fifty ended in another state."}, "notes": ["A learned potential took the relaxation's first steps, and DFT finished it. No distortion of lower symmetry was looked for, except any that an order of spins or orbitals brings, so the crystal may be unstable against one.", "The values with spin–orbit coupling rest on a further run, with no atom moved. All the others leave it out.", "The hull is built from a list of measured and predicted phases of these elements, in the same method. Most of those were relaxed by a learned potential and then loosely by DFT, which in a few left the potential's cell as it was.", "A label such as Na1 counts that element's sites, in the structure's order.", "The formation energy is relative to bcc Na, rhombohedral Sb and trigonal Te.", "Our list of phases has no other structure of this formula, so none was compared.", "The gap in r²SCAN+rVV10 is typically 20 to 30% too narrow, by our tests.", "With spin–orbit coupling a gap in r²SCAN+rVV10 is usually too narrow, so it needn't be nearer the real one than the gap without."], "caution": "Some of these results are doubtful; see the notes after them.", "values": {"formation_energy_eV_per_atom": -0.768, "energy_above_hull_meV_per_atom": 9, "cohesive_energy_eV_per_atom": 2.73, "band_gap_eV": 1.74, "gap_is_direct": false, "least_direct_gap_eV": 1.77, "density_g_per_cm3": 4.4, "volume_Å3_per_atom": 30.92, "magnetic_order": "none", "formation_energy_with_spin_orbit_eV_per_atom": -0.763, "band_gap_with_spin_orbit_eV": 1.57, "least_direct_gap_with_spin_orbit_eV": 1.57, "dimensions_of_bonding": 3, "is_polar": false, "nearest_neighbours_Å": {"Sb–Te": 2.81, "Na–Te": 3.2}, "neighbours": {"Na1": "6 Te (3 at 3.20 and 3 at 3.39 Å) [NaTe₆ octahedron, angles 79 to 107°]", "Na2": "6 Te (3 at 3.21 and 3 at 3.34 Å)", "Na3": "6 Te (3 at 3.27 and 3 at 3.40 Å) [NaTe₆ octahedron, angles 83 to 107°]", "Sb": "3 Te at 2.81 Å [SbTe₃ trigonal pyramid]", "Te": "1 Sb at 2.81 Å and 6 Na at 3.20 to 3.40 Å"}, "shortest_distances_of_other_pairs_Å": {"Na–Sb": 3.63, "Na–Na": 3.65}, "lowest_mixture_of_other_formulas": [{"formula": "NaSbTe2", "space_group": "R-3m", "share_of_atoms": 0.571, "formation_energy_eV_per_atom": -0.532, "structure_is_from": "the Materials Project"}, {"formula": "Na2Te", "space_group": "Fm-3m", "share_of_atoms": 0.429, "formation_energy_eV_per_atom": -1.104, "structure_is_from": "the Materials Project"}], "energy_above_that_mixture_meV_per_atom": 9}, "structure": {"cell": {"a": 9.531}, "sites": [["Na", "4a", 0.068, 0.068, 0.068], ["Na", "4a", 0.5781, 0.5781, 0.5781], ["Na", "4a", 0.8376, 0.8376, 0.8376], ["Sb", "4a", 0.288, 0.288, 0.288], ["Te", "12b", 0.0079, 0.2468, 0.3695]], "relaxed_in": "r²SCAN+rVV10", "before_relaxation": {"source": "a calculated one from the Materials Project", "space_group": "P2_13", "cell": {"a": 9.678}, "sites": [["Na", "4a", 0.0673, 0.0673, 0.0673], ["Na", "4a", 0.5774, 0.5774, 0.5774], ["Na", "4a", 0.84, 0.84, 0.84], ["Sb", "4a", 0.2887, 0.2887, 0.2887], ["Te", "12b", 0.0096, 0.2474, 0.3695]]}}, "notes_on_the_results": {"notes": ["Through its 6 Te, Na1 shares faces with 4 Na and 1 Sb, edges with 3 Na, and corners with 12 Na (Na–Te–Na 133 to 160°) and 3 Sb. Through its 6 Te, Na2 shares faces with 4 Na, edges with 3 Na and 3 Sb, and corners with 12 Na (Na–Te–Na 131 to 160°). Through its 6 Te, Na3 shares faces with 2 Na, edges with 6 Na, and corners with 12 Na (Na–Te–Na 125 to 141°) and 6 Sb. Through its 3 Te, Sb shares a face with 1 Na, edges with 3 Na, and corners with 9 Na.", "The relaxed crystal is itself among the listed phases, one from the Materials Project, and the Materials Project or the COD lists a sample in its space group.", "No moments survive from a start with parallel spins.", "The band gap is indirect, from a point near k = (0.44, 0.33, 0) to a point near k = (0.42, 0.39, 0.39). At their nearest, the two edges' k-points lie 0.26 Å⁻¹ apart. The least direct gap lies at a point near k = (0.41, 0.27, 0.02). Here k is in the reciprocal axes of the conventional cell.", "Its band edges weren't searched for again with spin–orbit coupling, so its gap with that may be too wide."]}, "run_times": {"relaxation_and_ground_state": ["The learned potential PET-MAD, first guess at the structure, which DFT may not use (28 atoms): 12 s on 4 vCPUs (Intel Xeon).", "r²SCAN+rVV10 single point, 3 runs (28 atoms): from 13 s (2×2×2 k-mesh) to 2.3 min (54 k-points) on 4 vCPUs, summing to 3.8 min.", "r²SCAN+rVV10 relaxation (28 atoms, 3×3×3 k-mesh, 6 steps): 38 s on 4 vCPUs (AMD EPYC 9R45).", "r²SCAN+rVV10 single point with band energies, 3 runs (28 atoms, 3×3×3 k-mesh): from 43 s (bands at 15 k-points) to 2.6 min (bands at 36 k-points) on 4 vCPUs, summing to 5.2 min.", "r²SCAN+rVV10 single point with band energies (28 atoms, 3×3×3 k-mesh, bands at 30 k-points): 4 s on one H100 GPU.", "r²SCAN+rVV10+SOC single point with band energies (28 atoms, 2×2×2 k-mesh, bands at 12 k-points): 5 s on one H100 GPU.", "r²SCAN+rVV10+SOC single point with band energies (28 atoms, 2×2×2 k-mesh, bands at 12 k-points): 44 s on 16 vCPUs (AMD EPYC).", "Together these used 51 vCPU-minutes and 9 s of an H100."]}}